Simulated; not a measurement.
{"formula": "C8H16I4O4U", "space_group": "P2_1/c", "property": "magnetic ground state among collinear orders", "method": {"name": "r²SCAN+rVV10", "program": "dft", "known_error": "On compounds of Ce, Yb and the actinides in our tests, it told rightly whether a magnet has a net moment or is an antiferromagnet in 29 of 41, and gave moments to 30 of 43 that have no magnetic order. Its competing phases and elements may have used any of our builds. Put on one zero, their energies agreed within 0.13 meV per atom in nine of ten, but about one magnetic run in fifty ended in another state."}, "notes": ["The moments are spins alone, and a site's is that within a sphere whose radius is about 0.4 of its atom's shortest bond.", "A label such as I1 counts that element's sites, in the structure's order.", "The values with spin–orbit coupling rest on a further run, with no atom moved and the spins started along c. All the others leave it out. A small change in an actinide's spin doesn't show that the coupling matters little.", "A partly filled 5f shell has several states in r²SCAN, and a calculation can end in one that is up to 0.1 eV per atom above the lowest, with another gap and another ranking of the magnetic orders.", "The moments on uranium are the spins alone, without the orbital moment, which opposes the spin and is usually as large or larger. The real moments on uranium, and their order, may be quite different, or they may vanish.", "r²SCAN puts the filled 5f levels of uranium too high and the empty ones too low, so the real gap may be much wider than r²SCAN's.", "With spin–orbit coupling a gap in r²SCAN+rVV10 is usually too narrow, so it needn't be nearer the real one than the gap without."], "caution": "Some of these results are doubtful; see the notes after them.", "structure": {"cell": {"a": 8.335, "b": 8.712, "c": 15.213, "beta": 122.35}, "sites": [["U", "2a", 0, 0, 0], ["H", "4e", 0.1734, 0.0673, 0.6462], ["H", "4e", 0.1635, 0.1806, 0.2843], ["H", "4e", 0.1717, 0.5684, 0.9569], ["H", "4e", 0.1673, 0.679, 0.3147], ["H", "4e", 0.2863, 0.0584, 0.7839], ["H", "4e", 0.2902, 0.5611, 0.8881], ["H", "4e", 0.2927, 0.1747, 0.2207], ["H", "4e", 0.2899, 0.6723, 0.4536], ["C", "4e", 0.1651, 0.1053, 0.7125], ["C", "4e", 0.1696, 0.2219, 0.2185], ["C", "4e", 0.1666, 0.6066, 0.8866], ["C", "4e", 0.1693, 0.7205, 0.383], ["O", "4e", 0.0017, 0.1616, 0.1247], ["O", "4e", 0.0023, 0.5468, 0.7964], ["I", "4e", 0.2971, 0.6962, 0.6691], ["I", "4e", 0.3021, 0.1941, 0.0078]], "relaxed_in": "r²SCAN+rVV10", "starting_structure": "a measured one from the Crystallography Open Database"}, "values": {"magnetic_order": "antiferromagnetic", "kind_of_order_is_decided_in_this_method": false, "net_moment_μB_per_formula_unit": 0.0, "site_moments_μB": {"U": [1.86, -1.86], "I1": [0.05, -0.05], "I2": [0.04, -0.04]}, "with_spin_orbit": {"sizes_of_spin_moments_μB": {"U": 1.74}}, "without_it_on_the_same_k_points": {"sizes_of_spin_moments_μB": {"U": 1.86}}, "list_of_orders": [{"order": "the ground state's order (spins opposed in none of the U–U pairs at 8.33 Å, none at 8.71 Å and all at 8.77 Å)", "energy_meV_per_magnetic_atom": -0.1}, {"order": "spins opposed in all of the U–U pairs at 8.33 Å, none at 8.71 Å and none at 8.77 Å", "energy_meV_per_magnetic_atom": -0.1}, {"order": "spins opposed in all of the U–U pairs at 8.33 Å, none at 8.71 Å and half at 8.77 Å", "energy_meV_per_magnetic_atom": -0.1}, {"order": "spins opposed in all of the U–U pairs at 8.33 Å, all at 8.71 Å and half at 8.77 Å", "energy_meV_per_magnetic_atom": -0.1}, {"order": "parallel spins", "energy_meV_per_magnetic_atom": 0}]}, "ground_state": {"method": "r²SCAN+rVV10", "program": "dft", "energy_above_hull_meV_per_atom": 189}, "notes_on_the_results": {"notes": ["By their coarse meshes of k-points, the list's energies can be several meV off.", "The magnetic order is undecided, since the lowest states are too close to rank with confidence. One of them has a net moment of 2.0 μB per formula unit, and the values are for another. Spins are parallel out to 8.71 Å, and opposed in all of the U–U pairs at 8.77 Å and in all at 8.86 Å. The spins form alternating (001) layers, 6.4 Å apart. With its spins parallel, the net moment is 2.00 μB per formula unit, which counts the spin outside the spheres too. The spins lie 8.3 Å or more apart and hardly couple, so they would be paramagnetic at all but the lowest temperatures.", "This is the lowest state found from nine collinear starts. The list's distances and energies, per U, are from rougher runs with fewer k-points, on the structure relaxed from parallel spins. With the full k-points, and relaxed only where that promised a gain, this state lies 0.1 meV per U below parallel spins. Relaxing this order promised next to no gain, so its structure is the one to which the parallel start relaxed. In the rougher runs, an opposed order at −0.1 meV per U has a gap in r²SCAN+rVV10 that is 0.05 eV wider than parallel spins'. The list leaves out further states, from −0.1 up.", "The ground state's band edges weren't searched for again with spin–orbit coupling, so its gap with that may be too wide."]}}